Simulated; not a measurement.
{"formula": "Cu3Ga", "space_group": "Imm2", "property": "electric field gradients and quadrupole couplings", "method": {"name": "r²SCAN", "program": "dft", "known_error": "In our tests on 74 crystals, 83 quadrupole couplings of various elements lay typically 10% from the measured ones, and within 25% four times in five, though small ones can be far off."}, "notes": ["The gradients are for atoms at rest. Vzz is the tensor's principal value of largest size. A coupling is the size of eQVzz/h, for the isotope's tabulated quadrupole moment Q (Stone, IAEA, INDC(NDS)-0833, 2021). A site's number counts its element's sites in the structure's order."], "caution": "Some of these results are doubtful; see the notes after them.", "structure": {"cell": {"a": 2.728, "b": 8.307, "c": 4.309}, "sites": [["Cu", "2a", 0, 0, 0], ["Cu", "4d", 0, 0.2506, 0.3684], ["Ga", "2b", 0, 0.5, 0.9972]], "relaxed_in": "r²SCAN", "starting_structure": "a calculated one from the Alexandria database"}, "values": {"sites": {"Cu1": {"Vzz_1e21_V_per_m2": 2.59, "asymmetry": 0.89, "Vzz_axis": "along c", "isotope": "63Cu", "quadrupole_coupling_size_MHz": 13.8, "highest_NQR_line_MHz": 7.74}, "Cu2": {"Vzz_1e21_V_per_m2": 1.93, "asymmetry": 0.09, "Vzz_axis": "towards a neighbouring Ga", "isotope": "63Cu", "quadrupole_coupling_size_MHz": 10.3, "highest_NQR_line_MHz": 5.14}, "Ga": {"Vzz_1e21_V_per_m2": 2.76, "asymmetry": 0.08, "isotope": "69Ga", "quadrupole_coupling_size_MHz": 11.4, "highest_NQR_line_MHz": 5.71}}}, "ground_state": {"method": "r²SCAN", "program": "dft", "energy_above_hull_meV_per_atom": 32, "magnetic_order": "none"}, "notes_on_the_results": {"notes": ["By Löwdin's projections, Cu1's d orbitals hold 9.75 electrons, and dxy + dx²−y² − (dxz + dyz)/2 − dz² is +0.04, with z along the axis of Vzz; Cu2's d orbitals hold 9.77 electrons, and dxy + dx²−y² − (dxz + dyz)/2 − dz² is +0.04, with z along the axis of Vzz. These counts move charge from anions to cations, so they compare only between sites with like neighbours, and to about 0.03 electron. A positive imbalance makes Vzz more positive, but uneven p orbitals, which aren't counted, often outweigh it.", "At Ga, a coarser mesh of k-points may change the gradient by up to a quarter, or by 0.04 × 10²¹ V/m² where it is small.", "Where the asymmetry is near 1, Vzz's sign and axis say little.", "The remaining notes are on the crystal's structure and ground state.", "The crystal lies 32 meV per atom above another structure of this formula, one built by analogy with a form of Cu₃Al, in space group Pmmn."]}, "run_times": {"this_property": ["r²SCAN single point with electric field gradients, 2 runs (4 atoms): 25 s (8,232 k-points) and 49 s (21,952 k-points) on 16 vCPUs (Intel Xeon).", "r²SCAN single point (4 atoms, 4,096 k-points): 25 s on 4 vCPUs (AMD EPYC).", "Together these used 21 vCPU-minutes."]}}